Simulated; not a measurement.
{"series": "added I, on bare VN(100)", "what_changes": "the coverage", "about": "These values are gathered from the members' own records, and the series may have further members that aren't given here. A pair of members is compared in the methods that have both. The methods disagree on it if two put it in opposite orders, each by more than any stated margin, and it's otherwise too close to tell if one is within that margin. Signs are counted likewise. A percentage is null where the mean size is within the margin. Agreement between methods doesn't show that they're right.", "quantities": [{"quantity": "the mean energy of 1/2 I₂(g) → I(surface), in eV", "methods_and_checks": ["r²SCAN+rVV10, on the lowest structures that a search on learned potentials and DFT's relaxations found. A mean or a change counts from the starting surface. RPBE and rev-vdW-DF2 are single points on the r²SCAN+rVV10 structures and lattice, and of those only rev-vdW-DF2 has dispersion. The cell keeps the untreated lattice, so a modified layer can be strained. Energies have no zero-point, thermal or spin–orbit terms, and none is a barrier. These values haven't been checked against measurements."], "members": [{"member": "1.5 per nm², or 1/8 for each (1×1) cell of the unreconstructed face", "note": "The added atoms lie on the surface, and break none of its back bonds. Its own record lists a doubt.", "r²SCAN+rVV10": -1.57, "RPBE": -0.76, "rev-vdW-DF2": -1.07}, {"member": "3.0 per nm², or 1/4 for each (1×1) cell of the unreconstructed face", "note": "The added atoms lie on the surface, and break none of its back bonds. Its own record lists a doubt.", "r²SCAN+rVV10": -1.55, "RPBE": -0.52, "rev-vdW-DF2": -0.85}, {"member": "6.0 per nm², or 1/2 for each (1×1) cell of the unreconstructed face", "note": "Back bonds broken in the cell: 1. Added atoms that lie beneath a neighbour: 0. Its own record lists a doubt.", "r²SCAN+rVV10": -1.3, "RPBE": -0.41, "rev-vdW-DF2": -0.88}, {"member": "9.0 per nm², or 3/4 for each (1×1) cell of the unreconstructed face", "note": "The added atoms lie on the surface, and break none of its back bonds. Of the added I, 6 pairs lie only 3.04 to 3.07 Å apart, against 2.67 in I₂(g). That is beyond our limit for a bond, and they may be partly bonded or only crowded. Its own record lists a doubt.", "r²SCAN+rVV10": -1.07, "RPBE": -0.15, "rev-vdW-DF2": -0.75}, {"member": "11.9 per nm², or 1 for each (1×1) cell of the unreconstructed face", "note": "Back bonds broken in the cell: 10. Added atoms that lie beneath a neighbour: 4. Atoms other than H, N, O, S and halogens that lie over 1.2 Å from the starting places that they best match: 2 V (up to 5.3 Å; 2 lifted by over 1.5 Å, and at most 4.5). Its own record lists a doubt.", "r²SCAN+rVV10": -0.73, "RPBE": -0.19, "rev-vdW-DF2": -0.47}], "agreement": {"margin": 0.03, "all methods": {"on_each_member's_sign": {"agree": 5, "disagree": 0}, "on_each_pair's_order": {"agree": 7, "disagree": 1, "too_close_to_tell": 2}}, "RPBE against r²SCAN+rVV10": {"on_each_member's_sign": {"agree": 5, "disagree": 0}, "on_each_pair's_order": {"agree": 8, "disagree": 1, "too_close_to_tell": 1}, "mean_difference": 0.838, "mean_absolute_difference_as_percent_of_the_mean_size": 67.4, "mean_absolute_difference_in_changes_between_members_as_percent_of_their_mean_size": 50.5}, "rev-vdW-DF2 against r²SCAN+rVV10": {"on_each_member's_sign": {"agree": 5, "disagree": 0}, "on_each_pair's_order": {"agree": 8, "disagree": 0, "too_close_to_tell": 2}, "mean_difference": 0.44, "mean_absolute_difference_as_percent_of_the_mean_size": 35.4, "mean_absolute_difference_in_changes_between_members_as_percent_of_their_mean_size": 49.1}}}, {"quantity": "the change of the work function, in eV", "methods_and_checks": [{"for": ["1.5 per nm², or 1/8 for each (1×1) cell of the unreconstructed face", "3.0 per nm², or 1/4 for each (1×1) cell of the unreconstructed face", "9.0 per nm², or 3/4 for each (1×1) cell of the unreconstructed face"], "about": "r²SCAN+rVV10, on the lowest structures that a search on learned potentials and DFT's relaxations found. A mean or a change counts from the starting surface. RPBE and rev-vdW-DF2 are single points on the r²SCAN+rVV10 structures and lattice, and of those only rev-vdW-DF2 has dispersion. The cell keeps the untreated lattice, so a modified layer can be strained. Energies have no zero-point, thermal or spin–orbit terms, and none is a barrier. These values haven't been checked against measurements."}, {"for": ["6.0 per nm², or 1/2 for each (1×1) cell of the unreconstructed face", "11.9 per nm², or 1 for each (1×1) cell of the unreconstructed face"], "about": "r²SCAN+rVV10, on the lowest structures that a search on learned potentials and DFT's relaxations found. A mean or a change counts from the starting surface. RPBE and rev-vdW-DF2 are single points on the r²SCAN+rVV10 structures and lattice, and of those only rev-vdW-DF2 has dispersion. The cell keeps the untreated lattice, so a modified layer can be strained. Energies have no zero-point, thermal or spin–orbit terms, and none is a barrier. These values haven't been checked against measurements. A rebuilt layer's shift of levels depends on the structure that its search ended in, which all the methods share. In 76 such layers a second search moved it by a mean 22% (0.24 eV) in r²SCAN+rVV10, and by up to 2 eV, with a change of sign. It moved 78 plain overlayers' shifts by a mean 4%, and seven of those by 0.05 to 0.5 eV."}], "members": [{"member": "1.5 per nm², or 1/8 for each (1×1) cell of the unreconstructed face", "note": "Its own record lists a doubt.", "r²SCAN+rVV10": 1.7, "RPBE": 1.37, "rev-vdW-DF2": 1.16}, {"member": "3.0 per nm², or 1/4 for each (1×1) cell of the unreconstructed face", "note": "Its own record lists a doubt.", "r²SCAN+rVV10": 1.98, "RPBE": 1.52, "rev-vdW-DF2": 1.23}, {"member": "6.0 per nm², or 1/2 for each (1×1) cell of the unreconstructed face", "note": "Its own record lists a doubt.", "r²SCAN+rVV10": 1.93, "RPBE": 1.5, "rev-vdW-DF2": 1.22}, {"member": "9.0 per nm², or 3/4 for each (1×1) cell of the unreconstructed face", "note": "Its own record lists a doubt.", "r²SCAN+rVV10": 1.35, "RPBE": 1.08, "rev-vdW-DF2": 0.82}, {"member": "11.9 per nm², or 1 for each (1×1) cell of the unreconstructed face", "note": "Its own record lists a doubt.", "r²SCAN+rVV10": 2.22, "RPBE": 1.91, "rev-vdW-DF2": 1.58}], "agreement": {"margin": 0.03, "all methods": {"on_each_member's_sign": {"agree": 5, "disagree": 0}, "on_each_pair's_order": {"agree": 9, "disagree": 0, "too_close_to_tell": 1}}, "RPBE against r²SCAN+rVV10": {"on_each_member's_sign": {"agree": 5, "disagree": 0}, "on_each_pair's_order": {"agree": 9, "disagree": 0, "too_close_to_tell": 1}, "mean_difference": -0.36, "mean_absolute_difference_as_percent_of_the_mean_size": 19.6, "mean_absolute_difference_in_changes_between_members_as_percent_of_their_mean_size": 24.8}, "rev-vdW-DF2 against r²SCAN+rVV10": {"on_each_member's_sign": {"agree": 5, "disagree": 0}, "on_each_pair's_order": {"agree": 9, "disagree": 0, "too_close_to_tell": 1}, "mean_difference": -0.634, "mean_absolute_difference_as_percent_of_the_mean_size": 34.5, "mean_absolute_difference_in_changes_between_members_as_percent_of_their_mean_size": 30.2}}}, {"quantity": "the energy to take off VI(g), in eV", "methods_and_checks": ["r²SCAN+rVV10. Each value is one local removal from the lowest structure that a search found, with ligands from within 5 Å. What stays behind was only relaxed, so a value is an upper bound, and can jump by several eV between members with the atom that was within reach and how well its hole heals. All the methods share those structures, so their agreement doesn't make such a jump a trend in etching. None has been checked against a measurement. RPBE and rev-vdW-DF2 are single points on the r²SCAN+rVV10 structures and lattice, and of those only rev-vdW-DF2 has dispersion. The cell keeps the untreated lattice, so a modified layer can be strained. Energies have no zero-point, thermal or spin–orbit terms, and none is a barrier."], "members": [{"member": "1.5 per nm², or 1/8 for each (1×1) cell of the unreconstructed face", "note": "Bonds cut: 5 V–N. It had 1 of its 1 ligand already. With the rest in its lowest known form it would be 6.66 eV in r²SCAN+rVV10, by a run with a doubt. Its own record lists a doubt.", "r²SCAN+rVV10": 6.91, "RPBE": 5.32, "rev-vdW-DF2": 6.8}, {"member": "9.0 per nm², or 3/4 for each (1×1) cell of the unreconstructed face", "note": "Bonds cut: 5 V–N. It had 1 of its 1 ligand already. Its own record lists a doubt.", "r²SCAN+rVV10": 5.89, "RPBE": 3.66, "rev-vdW-DF2": 5.53}, {"member": "11.9 per nm², or 1 for each (1×1) cell of the unreconstructed face", "note": "Bonds cut: 4 V–I. It had 1 of its 1 ligand already. Its own record lists a doubt.", "r²SCAN+rVV10": 5.27, "RPBE": 3.94, "rev-vdW-DF2": 4.99}], "agreement": {"margin": 0.03, "all methods": {"on_each_member's_sign": {"agree": 3, "disagree": 0}, "on_each_pair's_order": {"agree": 2, "disagree": 1}}, "RPBE against r²SCAN+rVV10": {"on_each_member's_sign": {"agree": 3, "disagree": 0}, "on_each_pair's_order": {"agree": 2, "disagree": 1}, "mean_difference": -1.72, "mean_absolute_difference_as_percent_of_the_mean_size": 28.5, "mean_absolute_difference_in_changes_between_members_as_percent_of_their_mean_size": 54.9}, "rev-vdW-DF2 against r²SCAN+rVV10": {"on_each_member's_sign": {"agree": 3, "disagree": 0}, "on_each_pair's_order": {"agree": 3, "disagree": 0}, "mean_difference": -0.25, "mean_absolute_difference_as_percent_of_the_mean_size": 4.2, "mean_absolute_difference_in_changes_between_members_as_percent_of_their_mean_size": 15.2}}}, {"quantity": "the energy to take off V(g), in eV", "methods_and_checks": ["r²SCAN+rVV10. Each value is one local removal from the lowest structure that a search found, with ligands from within 5 Å. What stays behind was only relaxed, so a value is an upper bound, and can jump by several eV between members with the atom that was within reach and how well its hole heals. All the methods share those structures, so their agreement doesn't make such a jump a trend in etching. None has been checked against a measurement. RPBE and rev-vdW-DF2 are single points on the r²SCAN+rVV10 structures and lattice, and of those only rev-vdW-DF2 has dispersion. The cell keeps the untreated lattice, so a modified layer can be strained. Energies have no zero-point, thermal or spin–orbit terms, and none is a barrier."], "members": [{"member": "3.0 per nm², or 1/4 for each (1×1) cell of the unreconstructed face", "note": "Bonds cut: 5 V–N and 1 V–I. Its own record lists a doubt.", "r²SCAN+rVV10": 7.87, "RPBE": 6.45, "rev-vdW-DF2": 7.56}, {"member": "6.0 per nm², or 1/2 for each (1×1) cell of the unreconstructed face", "note": "Bonds cut: 4 V–N and 3 V–I. Its own record lists a doubt.", "r²SCAN+rVV10": 7.73, "RPBE": 6.28, "rev-vdW-DF2": 7.22}], "agreement": {"margin": 0.03, "all methods": {"on_each_member's_sign": {"agree": 2, "disagree": 0}, "on_each_pair's_order": {"agree": 1, "disagree": 0}}, "RPBE against r²SCAN+rVV10": {"on_each_member's_sign": {"agree": 2, "disagree": 0}, "on_each_pair's_order": {"agree": 1, "disagree": 0}, "mean_difference": -1.44, "mean_absolute_difference_as_percent_of_the_mean_size": 18.4, "mean_absolute_difference_in_changes_between_members_as_percent_of_their_mean_size": 21.4}, "rev-vdW-DF2 against r²SCAN+rVV10": {"on_each_member's_sign": {"agree": 2, "disagree": 0}, "on_each_pair's_order": {"agree": 1, "disagree": 0}, "mean_difference": -0.41, "mean_absolute_difference_as_percent_of_the_mean_size": 5.3, "mean_absolute_difference_in_changes_between_members_as_percent_of_their_mean_size": 142.9}}}, {"quantity": "the energy to take off VI₄(g), in eV", "methods_and_checks": ["r²SCAN+rVV10. Each value is one local removal from the lowest structure that a search found, with ligands from within 5 Å. What stays behind was only relaxed, so a value is an upper bound, and can jump by several eV between members with the atom that was within reach and how well its hole heals. All the methods share those structures, so their agreement doesn't make such a jump a trend in etching. None has been checked against a measurement. RPBE and rev-vdW-DF2 are single points on the r²SCAN+rVV10 structures and lattice, and of those only rev-vdW-DF2 has dispersion. The cell keeps the untreated lattice, so a modified layer can be strained. Energies have no zero-point, thermal or spin–orbit terms, and none is a barrier."], "members": [{"member": "6.0 per nm², or 1/2 for each (1×1) cell of the unreconstructed face", "note": "Bonds cut: 5 V–N and 7 V–I. It had 1 of its 4 ligands, and took 3 from other atoms. Its own record lists a doubt.", "r²SCAN+rVV10": 4.69, "RPBE": 0.99, "rev-vdW-DF2": 3.48}, {"member": "9.0 per nm², or 3/4 for each (1×1) cell of the unreconstructed face", "note": "Bonds cut: 5 V–N and 3 V–I. It had 1 of its 4 ligands, and took 3 from other atoms. Its own record lists a doubt.", "r²SCAN+rVV10": 3.09, "RPBE": -0.92, "rev-vdW-DF2": 2.55}, {"member": "11.9 per nm², or 1 for each (1×1) cell of the unreconstructed face", "note": "Bonds cut: 5 V–I. It had 4 of its 4 ligands, but by the net change it left 1 of those behind, and took 1 from other atoms. With the rest in its lowest known form it would be 0.33 eV in r²SCAN+rVV10, by a run with a doubt. Its own record lists a doubt.", "r²SCAN+rVV10": 1.71, "RPBE": -0.67, "rev-vdW-DF2": 1.25}], "agreement": {"margin": 0.03, "all methods": {"on_each_member's_sign": {"agree": 1, "disagree": 2}, "on_each_pair's_order": {"agree": 2, "disagree": 1}}, "RPBE against r²SCAN+rVV10": {"on_each_member's_sign": {"agree": 1, "disagree": 2}, "on_each_pair's_order": {"agree": 2, "disagree": 1}, "mean_difference": -3.36, "mean_absolute_difference_as_percent_of_the_mean_size": 106.3, "mean_absolute_difference_in_changes_between_members_as_percent_of_their_mean_size": 54.7}, "rev-vdW-DF2 against r²SCAN+rVV10": {"on_each_member's_sign": {"agree": 3, "disagree": 0}, "on_each_pair's_order": {"agree": 3, "disagree": 0}, "mean_difference": -0.737, "mean_absolute_difference_as_percent_of_the_mean_size": 23.3, "mean_absolute_difference_in_changes_between_members_as_percent_of_their_mean_size": 25.2}}}]}